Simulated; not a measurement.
{"title": "First ligand exchange, on β-Si₃N₄(0001) with 6.0 NH₂ and 6.0 NH per nm²: SiH₂Me₂ binds at N–H and loses H as H₂", "sort": "first ligand exchange", "process": "Steps of this sort occur in a precursor's half-cycle of atomic layer deposition. These molecules and this surface are one of many combinations that were calculated for comparison, and need not be a working process.", "equation": "N–H* + SiH₂Me₂ → N–SiHMe₂* + H₂", "notation": "A star marks what is bound to the surface. Me is methyl.", "surface": "β-Si₃N₄(0001) with 6.0 NH₂ and 6.0 NH per nm²", "molecules": ["SiH₂Me₂, dimethylsilane", "H₂, hydrogen"], "series": [{"series": "on several surfaces: SiH₂Me₂ binds at X–H and loses H as H₂", "what_changes": "the surface", "here": "β-Si₃N₄(0001) with 6.0 NH₂ and 6.0 NH per nm²"}, {"series": "on β-Si₃N₄(0001) with 6.0 NH₂ and 6.0 NH per nm²: SiMe₂L₂ binds at N–H and loses L as HL", "what_changes": "the ligand L", "here": "H"}, {"series": "on β-Si₃N₄(0001) with 6.0 NH₂ and 6.0 NH per nm²: a precursor of Si binds at N–H and loses H as H₂", "what_changes": "the rest of the precursor", "here": "SiH₂Me₂"}], "method": {"slab": "The slab was cut from the bulk crystal, with five atomic planes. Its lowest layers are held at the bulk's places, and their cut bonds are capped with H. Its top was annealed with the learned potential PET-MAD-S 1.6, and r²SCAN+rVV10 then chose among several forms. The cell has r²SCAN+rVV10's own lattice constants. The crystal's own narrow channels run straight through the slab, to its held back. For this record DFT relaxed all but the 60 held atoms of the slab's 159 (Si₄₅N₆₉H₄₅), in a periodic cell of 13.16 by 13.16 Å at 120° (1.50 nm²) that is 27.5 Å high. Any DFT that went into making the slab beforehand, as for its lattice constants, was done in our DFT code, another plane-wave PAW code.", "dft": "Plane-wave PAW DFT in VASP 6.6.1, with a cutoff of 500 eV, the Γ point alone, Gaussian smearing of 0.01 eV and a dipole correction. Each gas is one molecule in a box, at the same cutoff. The PAW datasets are VASP's C_GW_new, H_GW, N_GW_new and Si, whose projectors are applied in real space on slabs. Structures were converged on r²SCAN+rVV10's own forces, to 0.03 eV/Å unless a doubt says otherwise, by our optimiser, in which a learned potential only chooses the next point. Each energy is then a single point from a fresh start, with its total moment held at a whole number. Where a closed shell on a slab had orbitals that polarise easily, or a narrow gap, a start with opposed moments was tried too, and a triplet if that won, if the gap was narrow or, in r²SCAN+rVV10, if one atom had filled and empty levels close together. A molecule with a small gap was tried at other total moments. Other methods began from r²SCAN+rVV10's moments, and on a slab kept an open shell's total. The lowest state is given, and that search can miss a lower one. The values in HSE06-D3(BJ), rev-vdW-DF2 and RPBE are such single points on r²SCAN+rVV10's structures, and not those methods' own minima or saddles. RPBE has no dispersion term, so can put a state that dispersion binds, as it does a large adsorbed molecule, far too high. Short launches in RPBE start each run, seed its spins, and print the charges of r²SCAN+rVV10's orbitals, which they then hold still. Their energies and forces, of which VASP can warn, aren't used.", "search": "Paths were searched with the potential PET-MAD (PET-MAD-S 1.6, learned from r²SCAN without spin), with D3(BJ) added. From 8 choices of reacting atoms it relaxed 224 poses with the bonds half made, tried to climb from 32 of them to saddles, and drove the bonds from 20 other starts, and found 39 paths, repeats included. The choices were of these sorts: at an NH₂ bonded to one Si, with that group's own hydrogen; at an NH bonded to two Si, with that group's own hydrogen; at an NH₂ bonded to one Si, whose proton is passed on by an NH bonded to two Si; at an NH bonded to two Si, whose proton is passed on by an NH₂ bonded to one Si. A second learned potential made 172 further searches for saddles and relaxed 200 poses of the adsorbed gas. 8 of the lowest paths were then tried in DFT. The record gives one that runs downhill from the gas if there is one, and otherwise the lowest, preferring those without side reactions. Each saddle has a negative curvature in DFT, and was followed down on both sides. A lower path, or another reaction altogether, may exist. Any barrier between the gas and the path's start wasn't searched for in DFT.", "clusters": "A value “on a cluster” is the slab's in HSE06-D3(BJ), plus the named method's less HSE06-D3(BJ)'s on C2H13NSi2, which is cut from each structure around the reacting atoms, with H on its 3 cut bonds. A gas is its own cluster. Those runs are PySCF's, all-electron and scalar-relativistic (X2C), with density fitting and no counterpoise correction. The functionals are in x2c-TZVPPall with added diffuse functions, and the VV10 and rVV10 terms are evaluated on densities that were converged without them. CCSD(T) is on restricted Hartree–Fock orbitals in x2c-TZVPPall, with a frozen core, and without the empty natural orbitals that MP2 and HSE06 hardly fill. MP2 adds those orbitals and the step to x2c-QZVPPall with diffuse functions, without extrapolating. Whatever the cluster leaves out, such as most of a molecule's binding by dispersion, stays the hybrid's. As a test of the cut, the change from r²SCAN+rVV10 to HSE06-D3(BJ) in the barrier differs by 0.08 eV between cluster and slab, or 5% of that value. In six other cases, ωB97M-V's values on a cluster lay a mean 0.07 eV (6%) from its values on the whole slab in our DFT code, mostly binding more, and 0.19 eV (25%) for one adsorption.", "zero_point_terms": "They are harmonic, from the vibrations of 15 atoms at and around the reacting bonds, with all the others held. Each is for r²SCAN+rVV10's own states, and needn't suit a method whose value is between others. DFT's are from central differences of 0.03 Å, which soften the turning of an X–H, so that a free H₂'s or HF's reads up to about 200i cm⁻¹. "}, "known_errors": ["This sort of step missed our check against measurements. Against 4 measured apparent activation energies, of silanes with silica's OH and of water with Al–CH₃, with zero-point terms added, r²SCAN+rVV10 was off by 0.27 eV on average (31% of their mean size), and too low in 2. On the same structures the error was 0.26 eV (30%) in HSE06-D3(BJ), 0.28 eV (33%) in rev-vdW-DF2, 0.48 eV (56%) in RPBE. Of 5 differences over 0.3 eV between those cases, r²SCAN+rVV10 had the right sign in 3, and was off by 0.45 eV (55%) on average. One reference was measured in supercritical CO₂, and one is our slope through two measured rates. No barrier of a metal precursor, or on a nitride, was checked. As a rough test of energies, one molecule's ligand exchanges in r²SCAN+rVV10 released this share of a whole cycle's measured heat, which includes the film's condensation: 72% for Al₂O₃. These checks, and any counts of repeated searches, are from calculations in our DFT code, another code. On our DFT code's structures for 81 cases, VASP's barriers and energies differed from that code's by a mean 0.016 eV in r²SCAN+rVV10 (1.4% of their mean size), by 0.009 eV or less in HSE06-D3(BJ) and RPBE (under 1%), and by 0.031 eV in rev-vdW-DF2 (3%). In the 38 quickest of 64 cases that were repeated whole, r²SCAN+rVV10's values differed by a median 0.013 eV (1%). But three of those searches ended with another path or site, and had values up to fourfold, or 1.5 eV, apart.", "In 97 random steps of this kind, searched with one potential, a second search with twice the tries found a path more than 0.1 eV lower, or one with no barrier, in 16, where barriers averaged 0.9 eV. Three slower ones hadn't ended, and neither search can find a mechanism that wasn't among its routes.", "In our DFT code, a finer k-mesh moved barriers and reaction energies by under 0.01 eV on average (under 1%), and by 0.17 eV at most.", "Energies are electronic ones, extrapolated to no smearing, with no zero-point, thermal or entropy terms and no spin–orbit coupling. They hold for this slab and coverage, and the slab's size wasn't varied for this case."], "reacting_bonds": {"site_and_mechanism": "at an NH₂ bonded to one Si, with that group's own hydrogen", "bonds_to_form": ["H137–H162", "Si160–N134"], "bonds_to_break": ["N134–H137", "Si160–H162"]}, "outcome": "One saddle was found on the path.", "values": [{"quantity": "barrier", "definition": "The energy of the saddle less that of the adsorbed complex. The path itself starts 0.10 eV above the latter, and no barrier between those two was calculated.", "eV": {"r²SCAN+rVV10": 1.54, "CCSD(T) on a cluster": 1.66, "HSE06-D3(BJ)": 1.48, "rev-vdW-DF2": 1.5, "RPBE": 1.88, "ωB97M-V on a cluster": 1.59}, "agreement": "The slab's 3 methods with dispersion span 0.06 eV, or 4% of r²SCAN+rVV10's value.", "zero_point_term_to_add_eV": {"r²SCAN+rVV10": -0.12}}, {"quantity": "saddle's energy from the gas", "definition": "The energy of the saddle less that of the reactants apart. It's negative where the saddle lies below the gas's level.", "eV": {"r²SCAN+rVV10": 1.19, "CCSD(T) on a cluster": 1.27, "HSE06-D3(BJ)": 1.07, "rev-vdW-DF2": 1.18, "RPBE": 2.06, "ωB97M-V on a cluster": 1.2}, "agreement": "The slab's 3 methods with dispersion agree on the sign, and span 0.12 eV, or 10% of r²SCAN+rVV10's value. RPBE, without dispersion, has the same sign as r²SCAN+rVV10.", "zero_point_term_to_add_eV": {"r²SCAN+rVV10": -0.09}}, {"quantity": "reverse barrier", "definition": "The energy of the saddle less that of the path's end.", "eV": {"r²SCAN+rVV10": 1.94, "CCSD(T) on a cluster": 2.15, "HSE06-D3(BJ)": 1.89, "rev-vdW-DF2": 1.92, "RPBE": 2.08, "ωB97M-V on a cluster": 2.05}, "agreement": "The slab's 3 methods with dispersion span 0.05 eV, or 3% of r²SCAN+rVV10's value.", "zero_point_term_to_add_eV": {"r²SCAN+rVV10": 0.06}}, {"quantity": "largest rise", "definition": "Each method's own largest rise from one state to a later one, between the reactants and the products, among the states that it calculated. In r²SCAN+rVV10 it's from the adsorbed complex to the saddle.", "eV": {"r²SCAN+rVV10": 1.54, "CCSD(T) on a cluster": 1.66, "HSE06-D3(BJ)": 1.48, "rev-vdW-DF2": 1.5, "RPBE": 2.06, "ωB97M-V on a cluster": 1.59}, "agreement": "The slab's 3 methods with dispersion span 0.06 eV, or 4% of r²SCAN+rVV10's value.", "zero_point_term_to_add_eV": {"r²SCAN+rVV10": -0.12}}, {"quantity": "adsorption energy", "definition": "The energy of the adsorbed complex less that of the reactants apart. It's negative where the gas binds, before it reacts. Only places near the reacting sites were searched.", "eV": {"r²SCAN+rVV10": -0.35, "CCSD(T) on a cluster": -0.39, "HSE06-D3(BJ)": -0.41, "rev-vdW-DF2": -0.33, "RPBE": 0.18, "ωB97M-V on a cluster": -0.39}, "agreement": "The slab's 3 methods with dispersion agree on the sign, and span 0.08 eV, or 23% of r²SCAN+rVV10's value. RPBE, without dispersion, has the opposite sign to r²SCAN+rVV10.", "zero_point_term_to_add_eV": {"r²SCAN+rVV10": 0.04}}, {"quantity": "reaction energy", "definition": "The energy of the products apart less that of the reactants apart. It's negative where the step releases energy. The surface after was relaxed from this path's end, and may not be in its lowest form.", "eV": {"r²SCAN+rVV10": -0.69, "CCSD(T) on a cluster": -0.81, "HSE06-D3(BJ)": -0.74, "rev-vdW-DF2": -0.68, "RPBE": -0.04, "ωB97M-V on a cluster": -0.78}, "agreement": "The slab's 3 methods with dispersion agree on the sign, and span 0.06 eV, or 9% of r²SCAN+rVV10's value. RPBE, without dispersion, has the same sign as r²SCAN+rVV10.", "zero_point_term_to_add_eV": {"r²SCAN+rVV10": -0.19}}, {"quantity": "reaction energy to the lowest product found", "definition": "The same equation's energy, to the lowest product of a separate search over sites and conformers, which a learned potential proposed and DFT relaxed. No path to that product was calculated. This case's series take this value. Its route or site, before it relaxed: at an NH₂ bonded to one Si, whose proton is passed on by an NH bonded to two Si. In it N104 is bonded to H140, Si68 and Si91; N134 is bonded to H137, Si160 and Si86; H140 is bonded to N104; Si160 is bonded to H161, N134, C163 and C167.", "eV": {"r²SCAN+rVV10": -0.76, "HSE06-D3(BJ)": -0.81, "rev-vdW-DF2": -0.75, "RPBE": -0.14}, "agreement": "The slab's 3 methods with dispersion agree on the sign, and span 0.06 eV, or 8% of r²SCAN+rVV10's value. RPBE, without dispersion, has the same sign as r²SCAN+rVV10."}, {"quantity": "reaction energy before anything leaves", "definition": "The energy of the path's end less that of the reactants apart.", "eV": {"r²SCAN+rVV10": -0.75, "CCSD(T) on a cluster": -0.88, "HSE06-D3(BJ)": -0.82, "rev-vdW-DF2": -0.74, "RPBE": -0.02, "ωB97M-V on a cluster": -0.85}, "agreement": "The slab's 3 methods with dispersion agree on the sign, and span 0.08 eV, or 11% of r²SCAN+rVV10's value.", "zero_point_term_to_add_eV": {"r²SCAN+rVV10": -0.14}}, {"quantity": "desorption energy of what leaves", "definition": "The energy of the products apart less that of the path's end. It includes the surface's relaxation afterwards, and no barrier to it was searched for.", "eV": {"r²SCAN+rVV10": 0.06, "CCSD(T) on a cluster": 0.07, "HSE06-D3(BJ)": 0.08, "rev-vdW-DF2": 0.07, "RPBE": -0.02, "ωB97M-V on a cluster": 0.07}, "agreement": "The slab's 3 methods with dispersion agree on the sign, and span 0.02 eV.", "zero_point_term_to_add_eV": {"r²SCAN+rVV10": -0.04}}], "rate_constants": {"about": "log₁₀ of rates in s⁻¹ over one saddle at one site, by harmonic transition-state theory. Each takes its method's energies, and r²SCAN+rVV10's quantum vibrations of the atoms that the zero-point terms cover, with those under 50 cm⁻¹ raised to that. The spread is that of the methods with dispersion. It isn't the whole error, since tunnelling, other paths, anharmonic motion and the other atoms' entropy are left out. None is given where a barrier is too low for the theory, or from a molecule that the method binds by under 3kT. They haven't been checked against measurements, and aren't rates of growth or etching.", "tables": [{"of": "From the gas over the saddle. It's for a free site and an ideal gas at 1 Torr, and holds while adsorbed molecules mostly desorb again. None is given where they would mostly fill the site.", "rates": [{"celsius": 100, "log10_per_second": {"r²SCAN+rVV10": -14.4, "CCSD(T) on a cluster": -15.5, "HSE06-D3(BJ)": -12.9, "rev-vdW-DF2": -14.3, "RPBE": -26.2, "ωB97M-V on a cluster": -14.6}, "spread_in_decades": 2.6}, {"celsius": 200, "log10_per_second": {"r²SCAN+rVV10": -11.2, "CCSD(T) on a cluster": -12.1, "HSE06-D3(BJ)": -10.0, "rev-vdW-DF2": -11.1, "RPBE": -20.5, "ωB97M-V on a cluster": -11.4}, "spread_in_decades": 2.1}, {"celsius": 300, "log10_per_second": {"r²SCAN+rVV10": -9.1, "CCSD(T) on a cluster": -9.8, "HSE06-D3(BJ)": -8.1, "rev-vdW-DF2": -9.0, "RPBE": -16.8, "ωB97M-V on a cluster": -9.2}, "spread_in_decades": 1.7}, {"celsius": 400, "log10_per_second": {"r²SCAN+rVV10": -7.6, "CCSD(T) on a cluster": -8.2, "HSE06-D3(BJ)": -6.8, "rev-vdW-DF2": -7.5, "RPBE": -14.1, "ωB97M-V on a cluster": -7.7}, "spread_in_decades": 1.4}]}, {"of": "From the adsorbed complex over the saddle. The molecule can desorb instead, so this doesn't rank gases by how readily they react.", "rates": [{"celsius": 100, "log10_per_second": {"r²SCAN+rVV10": -7.1, "CCSD(T) on a cluster": -8.7, "HSE06-D3(BJ)": -6.3, "rev-vdW-DF2": -6.6, "RPBE": null, "ωB97M-V on a cluster": -7.8}, "spread_in_decades": 2.4}, {"celsius": 200, "log10_per_second": {"r²SCAN+rVV10": -3.1, "CCSD(T) on a cluster": -4.3, "HSE06-D3(BJ)": -2.5, "rev-vdW-DF2": -2.7, "RPBE": null, "ωB97M-V on a cluster": -3.6}, "spread_in_decades": 1.8}, {"celsius": 300, "log10_per_second": {"r²SCAN+rVV10": -0.5, "CCSD(T) on a cluster": -1.5, "HSE06-D3(BJ)": 0.0, "rev-vdW-DF2": -0.1, "RPBE": null, "ωB97M-V on a cluster": -0.9}, "spread_in_decades": 1.5}, {"celsius": 400, "log10_per_second": {"r²SCAN+rVV10": 1.4, "CCSD(T) on a cluster": 0.5, "HSE06-D3(BJ)": 1.8, "rev-vdW-DF2": 1.6, "RPBE": null, "ωB97M-V on a cluster": 1.0}, "spread_in_decades": 1.3}]}]}, "notes": ["HSE06-D3(BJ)'s exact exchange is on VASP's coarser grid (PRECFOCK = Fast). "], "states": {"about": "All of these are r²SCAN+rVV10's, unless a key names another method. An atom's number is its place in the cell, and a bonded neighbour is any atom within about 1.3 times the sum of the covalent radii, which at a saddle can be a mere contact. Energies count from the surface before the step, with any arriving gas far away. An imaginary wavenumber is from DFT's curvature along a direction that the optimiser's model gave, so its size is roughly a lower limit. Stiff vibrations are the harmonic ones above 1300 cm⁻¹, of the atoms around the reacting bonds alone. A slab's gap and edges are those of the whole thin slab at its k-points, surface states and underside included, so they aren't the material's own. Where a molecule has no bound empty level, its LUMO is a state of its box. The dipole is the whole cell's, and is positive where its positive end is on top. Bader's charges are from VASP's smooth valence density, in basins that critic2 found, and in tests lay up to 0.23 e from those of our DFT code (about 6% of Si's, and 10% of H's). ", "in_order": [{"state": "the surface before the step", "is": "a minimum", "lengths_Å": {"N134–H137": 1.01}, "stiff_vibrations_per_cm": [1526, 3502, 3602], "bonded_neighbours_Å": {"N134": "H140 1.01, H137 1.01, Si86 1.73", "H137": "N134 1.01"}, "bader_charges_e": {"N134": -1.65, "H137": 0.41}, "gap_eV": {"r²SCAN+rVV10": 3.7, "HSE06-D3(BJ)": 4.14}, "band_edges_from_the_vacuum_eV": {"r²SCAN+rVV10": {"highest_filled": -4.24, "lowest_empty": -0.54}, "HSE06-D3(BJ)": {"highest_filled": -4.87, "lowest_empty": -0.73}}, "dipole_e_Å": 0.75}, {"state": "the arriving gas", "is": "a molecule of SiC₂H₈", "lengths_Å": {"Si160–H162": 1.49}, "bonded_neighbours_Å": {"Si160": "H161 1.49, H162 1.49, C167 1.87, C163 1.87", "H162": "Si160 1.49"}, "bader_charges_e": {"Si160": 2.69, "H162": -0.67}, "homo_lumo_gap_eV": {"r²SCAN+rVV10": 7.64, "HSE06-D3(BJ)": 7.96}}, {"state": "the adsorbed complex", "is": "a minimum off the path, the lowest that was found with the gas whole, which may lie at another site", "energy_eV": -0.35, "lengths_Å": {"Si160–H162": 1.49, "H161–H137": 2.2, "H169–H159": 2.24}, "bonded_neighbours_Å": {"H137": "N134 1.01", "H159": "N153 1.01", "Si160": "H162 1.49, H161 1.49, C163 1.86, C167 1.87", "H161": "Si160 1.49", "H162": "Si160 1.49", "H169": "C167 1.09"}, "bader_charges_e": {"H137": 0.42, "H159": 0.47, "Si160": 2.69, "H161": -0.67, "H162": -0.67, "H169": 0.03, "sum over the atoms from the gas": 0.0}, "gap_eV": {"r²SCAN+rVV10": 3.73, "HSE06-D3(BJ)": 4.15}, "dipole_e_Å": 0.66}, {"state": "the path's start", "is": "a minimum", "energy_eV": -0.25, "lengths_Å": {"H137–H162": 2.19, "Si160–N134": 3.92, "N134–H137": 1.01, "Si160–H162": 1.49}}, {"state": "the saddle", "is": "a saddle", "energy_eV": 1.19, "lengths_Å": {"H137–H162": 1.33, "Si160–N134": 1.84, "N134–H137": 1.12, "Si160–H162": 2.13}, "angles_deg": {"N134–H137–H162": 140, "Si160–H162–H137": 67, "H137–N134–Si160": 82, "H162–Si160–N134": 70}, "imaginary_wavenumber_per_cm": 614, "bonded_neighbours_Å": {"N134": "H140 1.04, H137 1.12, Si86 1.77, Si160 1.84", "H137": "N134 1.12", "Si160": "H161 1.51, N134 1.84, C167 1.87, C163 1.87", "H162": "none"}, "bader_charges_e": {"N134": -1.9, "H137": 0.44, "Si160": 2.76, "H162": -0.58}, "gap_eV": {"r²SCAN+rVV10": 3.89, "HSE06-D3(BJ)": 4.2}, "dipole_e_Å": 0.28}, {"state": "the path's end", "is": "a minimum", "energy_eV": -0.75, "lengths_Å": {"H137–H162": 0.75, "Si160–N134": 1.72, "N134–H137": 4.63, "Si160–H162": 5.01}, "bonded_neighbours_Å": {"N134": "H140 1.03, Si160 1.72, Si86 1.72", "H137": "H162 0.75", "Si160": "H161 1.50, N134 1.72, C167 1.87, C163 1.87", "H162": "H137 0.75"}, "bader_charges_e": {"N134": -2.05, "H137": 0.04, "Si160": 2.83, "H162": -0.05}, "gap_eV": {"r²SCAN+rVV10": 3.94, "HSE06-D3(BJ)": 4.36}, "dipole_e_Å": 0.59}, {"state": "the surface after the step", "is": "a minimum", "lengths_Å": {"Si160–N134": 1.72}, "bonded_neighbours_Å": {"N134": "H140 1.03, Si160 1.72, Si86 1.72", "Si160": "H161 1.50, N134 1.72, C167 1.87, C163 1.87"}, "bader_charges_e": {"N134": -2.05, "Si160": 2.83}, "gap_eV": {"r²SCAN+rVV10": 3.85, "HSE06-D3(BJ)": 4.28}, "band_edges_from_the_vacuum_eV": {"r²SCAN+rVV10": {"highest_filled": -4.44, "lowest_empty": -0.59}, "HSE06-D3(BJ)": {"highest_filled": -5.05, "lowest_empty": -0.77}}, "dipole_e_Å": 0.59}, {"state": "the leaving gas", "is": "a molecule of H₂", "lengths_Å": {"H137–H162": 0.74}, "stiff_vibrations_per_cm": [4388], "bonded_neighbours_Å": {"H137": "H162 0.74", "H162": "H137 0.74"}, "bader_charges_e": {"H137": 0.0, "H162": 0.0}, "homo_lumo_gap_eV": {"r²SCAN+rVV10": 10.86, "HSE06-D3(BJ)": 11.46}}]}, "structures": {"about": "Positions in Å of the reacting groups and the atoms that hold them, with the vacuum along +z. The slab is periodic in its plane, so two bonded atoms may be printed a cell apart. The minima and saddles are r²SCAN+rVV10's.", "the path's start": "Si86 1.54 9.81 13.01; N134 2.12 8.97 14.41; H137 2.06 9.49 15.27; H140 1.84 8.01 14.53; Si160 0.00 10.03 17.53; H161 -1.21 10.62 16.91; H162 1.18 10.68 16.90; C163 0.03 10.40 19.36; H164 -0.85 9.97 19.86; H165 0.03 11.48 19.55; H166 0.92 9.98 19.83; C167 0.05 8.18 17.22; H168 0.96 7.74 17.64; H169 0.03 7.95 16.16; H170 -0.81 7.69 17.69", "the saddle": "Si86 1.52 9.84 12.98; N134 1.97 8.88 14.40; H137 3.04 8.97 14.70; H140 1.78 7.89 14.15; Si160 1.70 9.18 16.19; H161 0.19 9.07 16.16; H162 3.77 9.34 15.74; C163 1.96 10.90 16.89; H164 1.07 11.26 17.41; H165 2.21 11.59 16.08; H166 2.81 10.90 17.58; C167 2.22 7.68 17.17; H168 3.08 7.90 17.81; H169 2.54 6.89 16.48; H170 1.40 7.29 17.78", "the path's end": "Si86 1.53 9.81 13.02; N134 1.99 8.91 14.41; H137 5.75 6.97 16.31; H140 1.89 7.91 14.18; Si160 1.65 9.21 16.07; H161 0.26 9.72 16.27; H162 5.82 6.57 16.93; C163 2.77 10.49 16.84; H164 2.64 10.52 17.92; H165 2.54 11.50 16.46; H166 3.83 10.28 16.63; C167 1.82 7.59 16.98; H168 2.82 7.17 16.84; H169 1.10 6.86 16.59; H170 1.64 7.70 18.05"}, "run_times": ["search for the step's paths with the learned potential PET-MAD and D3(BJ) (170 atoms): 9,367 s on 16 vCPUs (AMD EPYC).", "first guesses at the step's saddles with the learned potential PET-MAD and D3(BJ) (170 atoms): 1,073 s on 16 vCPUs (AMD EPYC).", "searches for saddles and their ends with a learned potential, and not DFT, 3 runs (170 atoms): 40 to 411 s each on one shared H100.", "relaxations with a learned potential, and not DFT, 2 runs (168 to 170 atoms): 17 to 58 s each on one shared H100.", "checks of the proposed structures with the learned potential PET-MAD and D3(BJ), 2 runs (170 atoms): 73 to 219 s each on 8 vCPUs (AMD EPYC).", "search for the lowest product with the learned potential PET-MAD and D3(BJ) (170 atoms): 1,181 s on 16 vCPUs (AMD EPYC).", "single points of a molecule or a capped cluster in HSE06-D3(BJ), ωB97M-V, r²SCAN+rVV10, in a triple-zeta basis, in PySCF, 7 runs (2 to 18 atoms): 5 to 140 s each on 8 vCPUs (AMD EPYC, Intel Xeon).", "CCSD(T) of a molecule or a capped cluster in a triple-zeta basis, with MP2 in a quadruple-zeta one, in PySCF, 7 runs (2 to 18 atoms): 4 to 138 s each on 8 vCPUs (AMD EPYC, Intel Xeon)."]}